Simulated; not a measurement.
{"formula": "In2Te5", "space_group": "C2/c", "property": "relaxed structure and formation energy", "method": {"name": "r²SCAN+rVV10", "program": "dft", "known_error": "On layered crystals in our tests, it missed measured formation enthalpies by 0.08 eV per atom and volumes by 1.9% on average. Its competing phases and elements may have used any of our builds. Put on one zero, their energies agreed within 0.13 meV per atom in nine of ten, but about one magnetic run in fifty ended in another state."}, "notes": ["The values with spin–orbit coupling rest on a further run, with no atom moved. All the others leave it out.", "The hull is built from a list of measured and predicted phases of these elements, in the same method. Most of those were relaxed by a learned potential and then loosely by DFT, which in a few left the potential's cell as it was.", "A label such as In1 counts that element's sites, in the structure's order.", "The formation energy is relative to fcc In and trigonal Te.", "Without spin–orbit coupling, a narrow gap in r²SCAN+rVV10 of a compound of Sb, Te, Hg or Tl can be too wide as well as too narrow."], "values": {"formation_energy_eV_per_atom": -0.306, "energy_above_hull_meV_per_atom": 0, "cohesive_energy_eV_per_atom": 2.85, "band_gap_eV": 1.01, "gap_is_direct": false, "least_direct_gap_eV": 1.25, "density_g_per_cm3": 5.89, "volume_Å3_per_atom": 34.94, "magnetic_order": "none", "formation_energy_with_spin_orbit_eV_per_atom": -0.302, "band_gap_with_spin_orbit_eV": 0.96, "least_direct_gap_with_spin_orbit_eV": 1.12, "dimensions_of_bonding": 2, "is_polar": false, "nearest_neighbours_Å": {"In–Te": 2.74, "Te–Te": 2.91}, "neighbours": {"In1, In2 and In3": "4 Te at 2.74 to 2.89 Å [InTe₄ tetrahedron, angles 98 to 124°]", "Te1 and Te7": "4 Te at 2.91 to 3.23 Å", "Te2, Te4 and Te6": "3 In at 2.84 to 2.89 Å", "Te3, Te5 and Te8": "1 In at 2.74 to 2.75 Å and 2 Te at 2.91 to 3.23 Å"}, "shortest_distances_of_other_pairs_Å": {"In–In": 3.69}, "lowest_mixture_of_other_formulas": [{"formula": "In2Te3", "space_group": "Cc", "share_of_atoms": 0.714, "formation_energy_eV_per_atom": -0.42, "structure_is_from": "our own calculations"}, {"formula": "Te", "share_of_atoms": 0.286}], "energy_above_that_mixture_meV_per_atom": -6}, "measured": ["Measured at an unlisted temperature: a = 16.660 Å, b = 4.360 Å, c = 41.340 Å and β = 100.10° (Walton et al., Acta Crystallographica B 34, 41, 1978; COD 2106460). The relaxed volume is 0.7% smaller. In the measured cell, the relaxed fractional coordinates put every atom within 0.27 Å of its measured place.", "The measured thermal conductivity of the lattice is 0.411 W/(m K), along c, at 300 K, by two-probe thermal transport, on a single crystal (Sanchela et al., arXiv:1511.00504, 2015). In this crystal's measurements, a, b and c should be those of about 16.66, 4.36 and 41.34 Å. They haven't been renamed to suit the calculated cell, which may name its axes otherwise, as may the papers.", "Measured on In2Te5 (phase not stated): formation enthalpy -175.3 kJ/mol, or -0.2596 eV/atom (298.15 K).", "Measured on In2Te5 (phase not stated): formation enthalpy -175.3 kJ/mol (298.15 K).", "Measured: volume 35.19 Å³/atom (diffraction)."], "structure": {"cell": {"a": 16.639, "b": 4.333, "c": 41.329, "beta": 100}, "sites": [["In", "8f", 0.0068, 0.0285, 0.4441], ["In", "8f", 0.1357, 0.4711, 0.6112], ["In", "8f", 0.2028, 0.4279, 0.7789], ["Te", "4e", 0, 0.0924, 0.25], ["Te", "8f", 0.038, 0.0277, 0.1264], ["Te", "8f", 0.0572, 0.4605, 0.8012], ["Te", "8f", 0.0907, 0.4727, 0.5405], ["Te", "8f", 0.1708, 0.0057, 0.4691], ["Te", "8f", 0.1854, 0.4306, 0.7081], ["Te", "8f", 0.1856, 0.458, 0.9187], ["Te", "8f", 0.1984, 0.006, 0.3679]], "relaxed_in": "r²SCAN+rVV10", "before_relaxation": {"source": "a measured one from the Crystallography Open Database", "space_group": "C2/c", "cell": {"a": 16.66, "b": 4.36, "c": 41.34, "beta": 100.1}, "sites": [["In", "8f", 0.0063, 0.0593, 0.4443], ["In", "8f", 0.1355, 0.4416, 0.6119], ["In", "8f", 0.2035, 0.3744, 0.7798], ["Te", "4e", 0, 0.1544, 0.25], ["Te", "8f", 0.0367, 0.0588, 0.1267], ["Te", "8f", 0.0575, 0.4364, 0.8026], ["Te", "8f", 0.0923, 0.4435, 0.5406], ["Te", "8f", 0.1696, 0.0107, 0.4711], ["Te", "8f", 0.1847, 0.3787, 0.7082], ["Te", "8f", 0.1855, 0.4087, 0.9193], ["Te", "8f", 0.1972, 0.01, 0.3669]]}}, "notes_on_the_results": {"notes": ["DFT reaches this structure both by itself and after a learned potential has taken the relaxation's first steps. No distortion of lower symmetry was looked for, except any that an order of spins or orbitals brings, so the crystal may be unstable against one.", "Through its 4 Te, each In shares edges with 2 In, and corners with 2 In (In–Te–In 99°).", "The strongest bonds, judged by their lengths, form layers, and the shortest contact between those is Te–Te at 3.87 Å.", "Another structure of this formula, one built by analogy with a form of Ga₂Te₅, in space group I4/m, lies 3 meV per atom below the crystal, which counts as a tie, and has nearly the same volume.", "The relaxed crystal is itself among the listed phases, one from the Materials Project, and the Materials Project or the COD lists a sample in its space group.", "No moments survive from a start with parallel spins.", "The band gap is indirect, from the zone-boundary point k = (1, 0, 0) to a point near k = (0.11, 0, 0.41). The least direct gap lies at a point near k = (0.1, 0, 0.43). Here k is in the reciprocal axes of the conventional cell."]}, "run_times": {"relaxation_and_ground_state": ["The learned potential PET-MAD, first guess at the structure, which DFT may not use (42 atoms): 23 s on 4 vCPUs (AMD EPYC).", "r²SCAN+rVV10 single point, 2 runs (42 atoms, 20 k-points, spin-polarised): 42 to 76 s each on 16 vCPUs.", "r²SCAN+rVV10 single point (42 atoms, 12 k-points): 81 s on 4 vCPUs (Intel Xeon Platinum 8488C).", "r²SCAN+rVV10 relaxation, 2 runs (42 atoms): 30 s (40 k-points, 2 steps) and 2.4 min (20 k-points, 12 steps) on 16 vCPUs.", "r²SCAN+rVV10 relaxation (42 atoms, 12 k-points, 8 steps): 5 s on one H100 GPU.", "r²SCAN+rVV10 single point with band energies, 3 runs (42 atoms, 20 k-points): from 27 s (bands at 10 k-points) to 78 s (bands at 47 k-points) on 16 vCPUs (AMD EPYC), summing to 2.5 min.", "r²SCAN+rVV10 single point with band energies (42 atoms, 20 k-points, bands at 37 k-points): 4 s on one H100 GPU.", "r²SCAN+rVV10+SOC single point with band energies (42 atoms, 12 k-points, bands at 12 k-points): 4.8 min on 16 vCPUs (Intel Xeon).", "Together these used 3.4 vCPU-hours and 10 s of an H100."]}}